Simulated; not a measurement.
{"formula": "AgScO2", "space_group": "R-3m", "property": "Seebeck coefficient against doping and temperature", "of": {"carriers": "electrons"}, "method": {"name": "Boltzmann equation at a constant relaxation time, on HSE06's bands with spin–orbit coupling, as our own script fitted them to its levels and r²SCAN's", "program": "The DFT code and BoltzTraP2 26.3.1"}, "notes": ["BoltzTraP2 interpolated the bands from 558 k-points that symmetry leaves distinct, and misses further points near the edges by about 1 meV.", "Each mass is that of one parabolic band with as many electrons and the same conductivity or Seebeck coefficient.", "The values without an axis are for grains of all orientations side by side.", "While one sign of carrier conducts, the coefficient depends on how the relaxation time changes with energy, and not on its length. The second set of values has scattering in proportion to the density of states, which in doped crystals missed measurements by more, nearly always falling short, and sometimes had the wrong sign.", "Doping only moves the Fermi level in the static crystal's bands, which is crude at 10²¹ per cm³. Phonon drag and polarons are left out, and whether the crystal can be so doped or so heated isn't calculated.", "The remaining notes are on the crystal's structure and ground state.", "r²SCAN puts Cu's and Ag's filled d levels too high, so such a compound's gap is typically 0.8 to 1.5 eV too narrow, and can close."], "caution": "Some of these results are doubtful; see the notes after them.", "structure": {"cell": {"a": 3.204, "c": 18.604}, "sites": [["Ag", "3a", 0, 0, 0], ["Sc", "3b", 0, 0, 0.5], ["O", "6c", 0, 0, 0.1116]], "relaxed_in": "r²SCAN", "starting_structure": "a calculated one from the Materials Project"}, "values": {"net_doping_per_cm3": [1e+18, 1e+19, 1e+20, 1e+21], "seebeck_coefficient_microvolt_per_K": {"300 K": [-461, -266, -102, -32], "600 K": [-554, -358, -174, -77], "900 K": [-621, -423, -236, -122]}, "seebeck_coefficient_with_scattering_by_density_of_states_microvolt_per_K": {"300 K": [-408, -217, -66, 7], "600 K": [-498, -302, -122, 4], "900 K": [-550, -353, -164, -14]}, "seebeck_coefficient_by_axis_microvolt_per_K": {"a": {"300 K": [-459, -265, -100, -38], "600 K": [-553, -356, -173, -102], "900 K": [-629, -432, -248, -160]}, "c": {"300 K": [-461, -267, -103, -29], "600 K": [-555, -358, -174, -65], "900 K": [-617, -419, -230, -101]}}, "conductivity_over_relaxation_time_1e18_per_ohm_m_s": {"300 K": [0.045, 0.45, 4.3, 32], "600 K": [0.042, 0.42, 4.1, 31], "900 K": [0.039, 0.39, 3.8, 30]}, "conductivity_over_relaxation_time_by_axis_1e18_per_ohm_m_s": {"a": {"300 K": [0.022, 0.21, 2.0, 15], "600 K": [0.02, 0.2, 1.9, 15], "900 K": [0.018, 0.18, 1.8, 16]}, "c": {"300 K": [0.093, 0.92, 8.9, 67], "600 K": [0.088, 0.87, 8.4, 63], "900 K": [0.08, 0.8, 7.7, 57]}}, "fermi_level_above_the_conduction_band_bottom_eV": {"300 K": [-0.07, -0.01, 0.09, 0.38], "600 K": [-0.2, -0.08, 0.07, 0.36], "900 K": [-0.36, -0.18, 0.02, 0.32]}, "conductivity_mass_in_electron_masses": {"300 K": [0.62, 0.63, 0.66, 0.88], "600 K": [0.66, 0.67, 0.69, 0.9], "900 K": [0.72, 0.72, 0.75, 0.95]}, "seebeck_mass_in_electron_masses": {"300 K": [0.78, 0.78, 0.79, 1.1], "600 K": [0.8, 0.8, 0.82, 1.3], "900 K": [0.89, 0.9, 0.94, 1.5]}, "highest_power_factor_over_relaxation_time_1e10_W_per_m_K2_s": {"300 K": 4.6, "600 K": 18, "900 K": 44}, "doping_at_that_power_factor_per_cm3": {"300 K": 6e+19, "600 K": 1e+21, "900 K": 1e+21}, "seebeck_coefficient_at_that_power_factor_microvolt_per_K": {"300 K": -132, "600 K": -77, "900 K": -122}, "with_a_coefficient_of_at_least_100_microvolt_per_K": {"highest_power_factor_over_relaxation_time_1e10_W_per_m_K2_s": {"600 K": 13}, "doping_at_that_power_factor_per_cm3": {"600 K": 2e+20}, "seebeck_coefficient_at_that_power_factor_microvolt_per_K": {"600 K": -124}}, "gap_of_these_bands_eV": 3.5}, "ground_state": {"method": "r²SCAN", "program": "dft", "energy_above_hull_meV_per_atom": 0, "magnetic_order": "none"}, "notes_on_the_results": {"notes": ["The bands are r²SCAN's, corrected by a fit to HSE06's own levels at 62 k-points. Near the edges the fit misses a point that is left out of it by about 2 meV, on average.", "The bands have a gap of 3.50 eV, against a gap of 2.50 eV in r²SCAN with spin–orbit coupling.", "Within 0.3 eV of their bottom, the conduction bands have minima at Γ (one valley).", "The highest power factor is sought among the dopings of 10¹⁷ to 10²¹ per cm³ that give the coefficient the carriers' own sign, and leave the Fermi level within 0.5 eV of the gap. At 600 and 900 K it is still rising at one of those limits. At 600 K its coefficient is under 100 μV/K in size, so the carriers' own conduction of heat would leave a poor thermoelectric."], "on_the_method": {"known_error": "In our only tests with gaps over 1 eV in r²SCAN, on three oxides and TiCoSb, whose gaps reach 2.2 eV, it fell short of all 14 measured coefficients, typically by a third."}}, "run_times": {"this_property": ["r²SCAN+SOC single point with band energies, 4 runs (4 atoms, 196 k-points): from 7 s (bands at 14 k-points) to 12 s (bands at 80 k-points) on 4 vCPUs (AMD EPYC), summing to 35 s.", "r²SCAN+SOC single point with band energies, 2 runs (4 atoms, 196 k-points): 8 s (bands at 244 k-points) and 11 s (bands at 259 k-points) on 16 vCPUs (AMD EPYC).", "Gaussian-process model of a hybrid's correction to the bands, 3 runs: 2 s each on 4 vCPUs (AMD EPYC), summing to 6 s.", "HSE06+SOC single point with band energies, 2 runs (4 atoms, 100 k-points, light settings): 23 s (bands at 20 k-points) and 27 s (bands at 28 k-points) on 16 vCPUs (AMD EPYC).", "BoltzTraP2, band interpolation and Boltzmann transport (4 atoms, 3 bands, 558 irreducible k-points): 10 s on 4 vCPUs (AMD EPYC).", "BoltzTraP2, band interpolation and search for valleys (4 atoms, 3 bands, 558 irreducible k-points): 8 s on 4 vCPUs (AMD EPYC).", "Together these used 22 vCPU-minutes."]}}